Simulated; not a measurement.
{"formula": "Mg4CdTe5", "space_group": "P3m1", "property": "lattice thermal conductivity", "of": {"temperature_K": 600}, "method": {"name": "the phonons' Boltzmann equation with three-phonon, four-phonon and isotope scattering, and wave-like tunnelling between branches, on forces from r²SCAN+rVV10", "program": "The DFT code, phono3py 4.13 and FourPhonon 1.3, with our own scripts for the force constants", "known_error": "In our tests near 300 K, some in PBEsol, crystals that were too anharmonic for this method or had imaginary modes came out at 0.3 to 4 times the measured value."}, "notes": ["Mg and Cd are ordered here on sites with like surroundings, over which a real sample may mix them at random. The conductivity is the ordered model's. Scattering by disorder is left out, so the disordered alloy's may be several times lower, above all where it mixes unlike masses.", "This cell is nearly made up of copies of a smaller one, whose branches it folds together, so tunnelling's share isn't settled. In our test, on structures that a learned potential relaxed and with its forces, practically pure MgO, Si and AlN in cells of 16 to 64 atoms got 11 to 25% less conductivity than in their own cells, and up to 22% of it counted as tunnelling, against under 1%.", "An element's sites are numbered in the order in which the structure lists them.", "Wavevectors q are in the reciprocal axes of the conventional cell.", "The values leave out spin–orbit coupling.", "The remaining notes are on the crystal's structure and ground state.", "The gap in r²SCAN+rVV10 is typically 20 to 30% too narrow, by our tests.", "With spin–orbit coupling a gap in r²SCAN+rVV10 is usually too narrow, so it needn't be nearer the real one than the gap without."], "caution": "Some of these results are doubtful; see the notes after them.", "structure": {"cell": {"a": 4.57, "c": 37.234}, "sites": [["Mg", "1a", 0, 0, 0], ["Mg", "1a", 0, 0, 0.199], ["Mg", "1a", 0, 0, 0.3981], ["Mg", "1a", 0, 0, 0.5997], ["Mg", "1a", 0, 0, 0.8012], ["Mg", "1b", "1/3", "2/3", 0.0995], ["Mg", "1b", "1/3", "2/3", 0.2986], ["Mg", "1b", "1/3", "2/3", 0.9005], ["Cd", "1b", "1/3", "2/3", 0.498], ["Cd", "1b", "1/3", "2/3", 0.6995], ["Te", "1a", 0, 0, 0.124], ["Te", "1a", 0, 0, 0.323], ["Te", "1a", 0, 0, 0.5247], ["Te", "1a", 0, 0, 0.7261], ["Te", "1a", 0, 0, 0.925], ["Te", "1b", "1/3", "2/3", 0.0245], ["Te", "1b", "1/3", "2/3", 0.2235], ["Te", "1b", "1/3", "2/3", 0.4221], ["Te", "1b", "1/3", "2/3", 0.6236], ["Te", "1b", "1/3", "2/3", 0.8254]], "relaxed_in": "r²SCAN+rVV10", "starting_structure": "a calculated one from the Alexandria database"}, "values": {"conductivity_W_per_m_K": null}, "ground_state": {"method": "r²SCAN+rVV10", "program": "dft", "energy_above_hull_meV_per_atom": 1, "magnetic_order": "none"}, "notes_on_the_results": {"notes": ["The conductivity isn't settled, since in displacements as large as thermal motion's at 600 K the cubic forces are 32.8% of the harmonic ones, and we trust force constants of the lattice at rest only up to 30%. Its phonons' widths are on average 3.7% of their frequencies. The fitted force constants give no imaginary phonon.", "The solution itself came to 2.51 W/(m K), as a mean over directions. That and the figures below may be far off, and count as no values. In our tests, crystals that were too anharmonic mostly came out at 0.4 to 0.9 times their measured conductivities, but CuI at 4 times. The force constants were fitted to the forces in 70 randomly displaced supercells, with Born charges found by perturbation theory with r²SCAN.", "By direction, the solution came to 2.81 W/(m K) in the plane of a and b, and 1.91 along c.", "The heat capacity is 1.21 MJ/(m³ K). In displacements as large as classical thermal motion's, the cubic forces are 33% of the harmonic ones. The strongest bonds set that figure, which says little of a loosely held atom. Over all the modes, most of which carry little heat, the phonons' widths are on average 3.7% of their frequencies, and would be 1.4% without four-phonon scattering. Four-phonon collisions make 30% of the scattering of those that carry the heat.", "Half of the heat is carried by phonons below 31 cm⁻¹, and nine tenths below 72, in a spectrum that reaches 288 and whose widest gap runs from 158 to 231. Half is carried by free paths of over 37 nm, in modes that hold 1.4% of the heat capacity. Half is carried by phonons that are faster than 1.5 km/s, and half by those that live longer than 19 ps. These medians follow whichever modes still carry the heat, so more scattering can raise them.", "By frequency, 27% of the heat is carried below 20 cm⁻¹, and from there, in steps of 10 cm⁻¹, the shares are 22, 11, 10, 12, 7, 4 and 2%, with 5% above 90. By branch, counted from the lowest at each wavevector, the first 6 carry 10, 11, 6, 7, 8 and 4%, and the other 54 together 54%.", "These are the 8 modes with the largest shares of the heat on this mesh of 363 wavevectors, each with its number of equivalent wavevectors, its frequency, speed and lifetime, and their joint share: branch 5 at q = (0, 0, 1/3), ×2, 12 cm⁻¹, 3.9 km/s, 360 ps, 5.2%; branch 8 at q = (1/11, 0, 0), ×6, 28 cm⁻¹, 3.3 km/s, 39 ps, 4.3%; branch 2 at q = (1/11, 0, 0), ×6, 13 cm⁻¹, 1.6 km/s, 110 ps, 2.9%; branch 1 at q = (1/11, 0, 0), ×6, 12 cm⁻¹, 1.5 km/s, 120 ps, 2.7%; branch 10 at q = (0, 0, 1/3), ×2, 24 cm⁻¹, 3.8 km/s, 100 ps, 2.3%; branch 2 at q = (0, 1/11, 1/3), ×6, 13 cm⁻¹, 1.5 km/s, 100 ps, 1.9%; branch 2 at q = (1/11, 0, 1/3), ×6, 13 cm⁻¹, 1.5 km/s, 94 ps, 1.8%; branch 1 at q = (0, 1/11, 1/3), ×6, 13 cm⁻¹, 1.5 km/s, 83 ps, 1.7%. The modes nearest Γ also stand for the longer waves that the mesh misses, so their shares, and those of the lowest frequencies, depend on the mesh. The four-phonon rates are sampled at random, so the lifetime and share of a mode that is scattered mostly that way can be far off.", "It would be 51% higher without four-phonon scattering, 1% higher with one isotope of each element, and 1% lower by relaxation times, which treat every collision as resisting the flow. Tunnelling between modes gives 6% of it, or 0.15 W/(m K), which is left out of the shares of the heat above. Our own correction for the longest sound waves, which phono3py's mesh samples poorly, gives 5% of the conductivity. In grains of 100 nm, whose walls scatter every phonon, it is 1.67 W/(m K), or 67% as much. That includes 0.16 W/(m K) of tunnelling, which was calculated again with the walls' scattering added to the modes' widths. Of the heat in those grains, tunnelling aside, half is carried below 45 cm⁻¹ and nine tenths below 82, and the lowest three branches carry 18%. With tunnelling, the conductivity within such a grain is 2.01 W/(m K) along a, 2.01 along b and 1.00 along c. Tunnelling isn't calculated again for the mean values without four-phonon scattering and with one isotope of each element, but is held at 0.15 W/(m K).", "By the fitted force constants, the lowest optical mode at Γ is 14 cm⁻¹, moving the atoms mostly perpendicular to c, with 74% of its kinetic energy on Te (16% on Te1 and 11% on Te6), 16% on Cd and 11% on Mg; and the lowest mode of the waves that double the cell, at A, is 7 cm⁻¹, moving the atoms mostly perpendicular to c, with 69% of its kinetic energy on Te (14% on Te9 and 13% on Te3) and 23% on Cd (12% on Cd1 and 12% on Cd2). Under 40 cm⁻¹ the fit can be off by tens of cm⁻¹, and can hide a weak instability. A mode can be low because its atoms are heavy, so these shares needn't show which atom is held most loosely.", "In its harmonic spectrum, by frozen waves, a mode at Γ or on the zone's boundary is too soft, beside the calculation's noise, to be sure of its frequency or that it's real.", "The remaining notes are on the crystal's structure and ground state.", "The ground state's band edges weren't searched for again with spin–orbit coupling, so its gap with that may be too wide."]}, "run_times": {"this_property": ["Drawing of randomly displaced supercells: 2 s on 4 vCPUs (AMD EPYC).", "r²SCAN+rVV10 single point, 51 runs: from 14 s (60 atoms, 4 k-points) to 78 s (100 atoms, 4 k-points) on 16 vCPUs, summing to 30 min.", "r²SCAN+rVV10 single point (100 atoms, 10 k-points): 5 s on one H100 GPU.", "r²SCAN+rVV10 single point, 22 runs: from 50 s (80 atoms, 4 k-points) to 3.6 min (100 atoms, 4 k-points) on 4 vCPUs, summing to 39 min.", "r²SCAN DFPT permittivity and Born charges with their ground state (20 atoms, 36 k-points, further k-points of its own for the field's response): 4.5 min on 4 vCPUs (AMD EPYC 9R45).", "phono3py and FourPhonon, phonon Boltzmann transport with three-phonon scattering and randomly sampled four-phonon processes, after a fit of force constants to given forces (20 atoms, 363 three-phonon q-points): 12 min on 16 vCPUs (AMD EPYC).", "Together these used 14 vCPU-hours and 5 s of an H100."]}}